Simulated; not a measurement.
{"material": "Ge/ZnS₀.₄₃₇₅Se₀.₅₆₂₅ on Ge(110)", "family": "junctions between semiconductors of different families", "design": {"substrate": "Ge", "face": "110", "first": "Ge", "second": "ZnS0.4375Se0.5625"}, "junction": "Ge/ZnS₀.₄₃₇₅Se₀.₅₆₂₅ on Ge(110)", "substrate": "Ge", "face": "110", "method": "VASP. Each layer is strained to the substrate's lattice and relaxed in r²SCAN+rVV10. Its band edges are HSE06's, plus the shift that spin–orbit coupling gives the valence edge in r²SCAN. A superlattice of the two, relaxed in r²SCAN, lines them up. An alloy's conduction edge is the centre of its lowest unfolded valley. Its valence edge comes from the centre of its cell's three top levels, split again by the standard three-band formula, with its parents' calculated splitting under this strain and the cell's own strength of spin–orbit coupling.", "check_against_measurements": {"summary": "Against 14 measured junctions between families, the barrier for holes missed by 0.38 eV on average and by up to 0.75. Ten have germanium or its tin alloy as one side, six of them from one laboratory, and all ten steps came out too large in size. Only two join a III–V to a II–VI, and both came out about 0.2 eV too small. The other two, with silicon and copper chloride, came out 0.6 eV too small, and silicon-rich layers were left out of these rules after that was seen. Ten were measured on (001), where the offset depends on the interface's make-up, and all were calculated on (110). Barriers for electrons missed by 0.34 on average, their changes were no better than predicting none, and the gaps weren't scored.", "properties": {"barrier for holes": {"bar": "missed, with values 0.38 eV off on average against a bar of 0.34, though its error in a change is 0.17 where predicting no change has 0.49", "least_change_taken_as_resolved": "0.65 eV"}}, "failed": {"barrier for electrons": "an error in a change of 0.34 eV, against a bar of 0.17 and 0.33 for predicting no change"}}, "limits": "The atoms are at rest and the interfaces abrupt. Each layer is taken as coherent and uniform, whether or not it could be grown so. This method's gaps are mostly too small, by up to about 0.3 eV in cubic III–V compounds, 0.5 in cubic II–VI ones and 0.9 in ZnO, so it can close a narrow gap that is really open. Real interfaces between families mix and dope each other, which is left out. Against the centre of the top levels in cells of 256 atoms, in r²SCAN without spin–orbit coupling, an alloy's valence edge was mostly within 0.04 eV, but up to 0.12 too low in alloys of very unlike anions, whose highest, partly localised level lay up to 0.18 above it. The small cell also mixes the valleys, so the conduction edge can lie 0.3 eV above the cell's lowest level, and is then uncertain by about 0.1.", "definition": "A barrier is the step in energy that a carrier meets in passing from the first layer into the second, as the mean of the superlattice's two interfaces. For electrons it is the second layer's conduction edge less the first's, and for holes the first layer's valence edge less the second's.", "barriers_eV": {"HSE06": {"electrons": 0.011, "holes": 1.652}, "HSE06 with spin–orbit coupling": {"electrons": 0.011, "holes": 1.702}}, "alignment_as_calculated": "of type I, with both carriers in the first layer, though its smaller barrier is near enough to zero for the method's error to change the type", "first_layer": {"material": "Ge", "cell": "four atoms", "unstrained_a_by_Vegards_law_A": 5.65, "mean_strain_in_plane_percent": 0.0, "strain_along_growth_axis_percent": -0.0, "mean_tensile_stress_in_plane_GPa": -0.1, "mean_bond_lengths_A": {"Ge–Ge": 2.447}, "band_gap_eV": {"HSE06": 0.812, "HSE06 with spin–orbit coupling": 0.716}, "HSE06_valleys_above_conduction_edge_eV": {"L": [-0.0, -0.0, 0.0, 0.0], "Γ": [0.09], "Δ": [0.24, 0.24, 0.24], "X": [0.44, 0.44, 0.44]}, "r2SCAN_splitting_of_top_two_valence_bands_eV": 0.0, "structure_before_relaxing": {"cell_A": [[3.995, 0.0, 0.0], [0.0, 5.65, 0.0], [0.0, 0.0, 3.995]], "symbols": ["Ge", "Ge", "Ge", "Ge"], "positions_A": [[0.0, 0.0, 0.999], [0.0, 1.412, 2.996], [1.998, 2.825, 2.996], [1.998, 4.238, 0.999]]}, "structure_after_relaxing": {"cell_A": [[3.995, 0.0, 0.0], [0.0, 5.65, 0.0], [0.0, 0.0, 3.995]], "symbols": ["Ge", "Ge", "Ge", "Ge"], "positions_A": [[0.0, 0.0, 0.999], [0.0, 1.412, 2.996], [1.998, 2.825, 2.996], [1.998, 4.238, 0.999]]}}, "second_layer": {"material": "ZnS0.4375Se0.5625", "cell": "one special quasirandom structure of 32 atoms", "unstrained_a_by_Vegards_law_A": 5.526, "mean_strain_in_plane_percent": 2.24, "strain_along_growth_axis_percent": -1.57, "mean_tensile_stress_in_plane_GPa": 3.0, "mean_bond_lengths_A": {"Zn–S": 2.365, "Zn–Se": 2.459}, "band_gap_eV": {"HSE06": 2.475, "HSE06 with spin–orbit coupling": 2.43}, "HSE06_valleys_above_conduction_edge_eV": {"Γ": [0.0], "L": [1.16, 1.16, 1.42, 1.43], "X": [1.37, 1.37, 1.34], "Δ": [1.5, 1.5, 1.46]}, "splitting_of_top_two_valence_bands_from_its_parents_under_this_strain_eV": 0.176, "small_cells_own_highest_level_above_the_valence_edge_eV": 0.009, "structure_before_relaxing": {"cell_A": [[7.99, 0.0, 0.0], [0.0, 11.3, 0.0], [0.0, 0.0, 7.712]], "symbols": ["Zn", "S", "Zn", "S", "Zn", "Se", "Zn", "Se", "Zn", "S", "Zn", "S", "Zn", "Se", "Zn", "S", "Zn", "Se", "Zn", "Se", "Zn", "Se", "Zn", "Se", "Zn", "S", "Zn", "S", "Zn", "Se", "Zn", "Se"], "positions_A": [[0.0, 0.0, 0.964], [0.0, 1.412, 2.892], [1.998, 2.825, 2.892], [1.998, 4.238, 0.964], [0.0, 0.0, 4.82], [0.0, 1.412, 6.748], [1.998, 2.825, 6.748], [1.998, 4.238, 4.82], [0.0, 5.65, 0.964], [0.0, 7.062, 2.892], [1.998, 8.475, 2.892], [1.998, 9.888, 0.964], [0.0, 5.65, 4.82], [0.0, 7.062, 6.748], [1.998, 8.475, 6.748], [1.998, 9.888, 4.82], [3.995, 0.0, 0.964], [3.995, 1.412, 2.892], [5.993, 2.825, 2.892], [5.993, 4.238, 0.964], [3.995, 0.0, 4.82], [3.995, 1.412, 6.748], [5.993, 2.825, 6.748], [5.993, 4.238, 4.82], [3.995, 5.65, 0.964], [3.995, 7.062, 2.892], [5.993, 8.475, 2.892], [5.993, 9.888, 0.964], [3.995, 5.65, 4.82], [3.995, 7.062, 6.748], [5.993, 8.475, 6.748], [5.993, 9.888, 4.82]]}, "structure_after_relaxing": {"cell_A": [[7.99, 0.0, 0.0], [0.0, 11.3, 0.0], [0.0, 0.0, 7.692]], "symbols": ["Zn", "S", "Zn", "S", "Zn", "Se", "Zn", "Se", "Zn", "S", "Zn", "S", "Zn", "Se", "Zn", "S", "Zn", "Se", "Zn", "Se", "Zn", "Se", "Zn", "Se", "Zn", "S", "Zn", "S", "Zn", "Se", "Zn", "Se"], "positions_A": [[0.004, -0.086, 1.022], [0.026, 1.388, 2.86], [1.936, 2.792, 2.822], [1.988, 4.27, 0.996], [0.073, -0.02, 4.738], [0.019, 1.392, 6.747], [1.993, 2.872, 6.803], [1.989, 4.269, 4.783], [0.072, 5.65, 1.026], [0.019, 7.117, 2.863], [1.995, 8.46, 2.879], [1.987, 9.886, 0.993], [0.003, 5.717, 4.741], [0.021, 7.111, 6.75], [1.988, 8.578, 6.733], [1.984, 9.881, 4.774], [3.994, -0.14, 0.973], [3.979, 1.401, 2.863], [6.065, 2.723, 2.879], [6.0, 4.277, 0.989], [3.92, -0.076, 4.794], [3.972, 1.393, 6.749], [5.992, 2.803, 6.732], [6.001, 4.272, 4.777], [3.921, 5.642, 1.032], [3.974, 7.118, 2.863], [5.992, 8.397, 2.825], [6.004, 9.887, 1.0], [3.991, 5.706, 4.734], [3.975, 7.113, 6.749], [6.002, 8.514, 6.802], [6.003, 9.892, 4.78]]}}, "superlattice_before_relaxing": {"cell_A": [[7.99, 0.0, 0.0], [0.0, 11.3, 0.0], [0.0, 0.0, 31.364]], "symbols": ["Ge", "Ge", "Ge", "Ge", "Ge", "Ge", "Ge", "Ge", "Ge", "Ge", "Ge", "Ge", "Ge", "Ge", "Ge", "Ge", "Ge", "Ge", "Ge", "Ge", "Ge", "Ge", "Ge", "Ge", "Ge", "Ge", "Ge", "Ge", "Ge", "Ge", "Ge", "Ge", "Ge", "Ge", "Ge", "Ge", "Ge", "Ge", "Ge", "Ge", "Ge", "Ge", "Ge", "Ge", "Ge", "Ge", "Ge", "Ge", "Ge", "Ge", "Ge", "Ge", "Ge", "Ge", "Ge", "Ge", "Ge", "Ge", "Ge", "Ge", "Ge", "Ge", "Ge", "Ge", "Zn", "S", "Zn", "S", "Zn", "Se", "Zn", "Se", "Zn", "S", "Zn", "S", "Zn", "Se", "Zn", "S", "Zn", "Se", "Zn", "Se", "Zn", "Se", "Zn", "Se", "Zn", "S", "Zn", "S", "Zn", "Se", "Zn", "Se", "Zn", "S", "Zn", "S", "Zn", "Se", "Zn", "Se", "Zn", "S", "Zn", "S", "Zn", "Se", "Zn", "S", "Zn", "Se", "Zn", "Se", "Zn", "Se", "Zn", "Se", "Zn", "S", "Zn", "S", "Zn", "Se", "Zn", "Se"], "positions_A": [[7.99, 0.0, 0.999], [7.99, 1.412, 2.996], [1.998, 2.825, 2.996], [1.998, 4.238, 0.999], [7.99, 0.0, 4.994], [7.99, 1.412, 6.992], [1.998, 2.825, 6.992], [1.998, 4.238, 4.994], [7.99, 0.0, 8.989], [7.99, 1.412, 10.987], [1.998, 2.825, 10.987], [1.998, 4.238, 8.989], [7.99, 0.0, 12.984], [7.99, 1.412, 14.982], [1.998, 2.825, 14.982], [1.998, 4.238, 12.984], [7.99, 5.65, 0.999], [7.99, 7.062, 2.996], [1.998, 8.475, 2.996], [1.998, 9.888, 0.999], [7.99, 5.65, 4.994], [7.99, 7.062, 6.992], [1.998, 8.475, 6.992], [1.998, 9.888, 4.994], [7.99, 5.65, 8.989], [7.99, 7.062, 10.987], [1.998, 8.475, 10.987], [1.998, 9.888, 8.989], [7.99, 5.65, 12.984], [7.99, 7.062, 14.982], [1.998, 8.475, 14.982], [1.998, 9.888, 12.984], [3.995, 0.0, 0.999], [3.995, 1.412, 2.996], [5.993, 2.825, 2.996], [5.993, 4.238, 0.999], [3.995, 0.0, 4.994], [3.995, 1.412, 6.992], [5.993, 2.825, 6.992], [5.993, 4.238, 4.994], [3.995, 0.0, 8.989], [3.995, 1.412, 10.987], [5.993, 2.825, 10.987], [5.993, 4.238, 8.989], [3.995, 0.0, 12.984], [3.995, 1.412, 14.982], [5.993, 2.825, 14.982], [5.993, 4.238, 12.984], [3.995, 5.65, 0.999], [3.995, 7.062, 2.996], [5.993, 8.475, 2.996], [5.993, 9.888, 0.999], [3.995, 5.65, 4.994], [3.995, 7.062, 6.992], [5.993, 8.475, 6.992], [5.993, 9.888, 4.994], [3.995, 5.65, 8.989], [3.995, 7.062, 10.987], [5.993, 8.475, 10.987], [5.993, 9.888, 8.989], [3.995, 5.65, 12.984], [3.995, 7.062, 14.982], [5.993, 8.475, 14.982], [5.993, 9.888, 12.984], [0.004, 11.214, 17.003], [0.026, 1.388, 18.841], [1.936, 2.792, 18.803], [1.988, 4.27, 16.977], [0.073, 11.28, 20.719], [0.019, 1.392, 22.728], [1.993, 2.872, 22.784], [1.989, 4.269, 20.764], [0.072, 5.65, 17.006], [0.019, 7.117, 18.843], [1.995, 8.46, 18.859], [1.987, 9.886, 16.973], [0.003, 5.717, 20.722], [0.021, 7.111, 22.731], [1.988, 8.578, 22.713], [1.984, 9.881, 20.754], [3.994, 11.16, 16.953], [3.979, 1.401, 18.844], [6.065, 2.723, 18.86], [6.0, 4.277, 16.97], [3.92, 11.224, 20.775], [3.972, 1.393, 22.73], [5.992, 2.803, 22.712], [6.001, 4.272, 20.757], [3.921, 5.642, 17.013], [3.974, 7.118, 18.844], [5.992, 8.397, 18.806], [6.004, 9.887, 16.98], [3.991, 5.706, 20.715], [3.975, 7.113, 22.73], [6.002, 8.514, 22.783], [6.003, 9.892, 20.761], [0.004, 11.214, 24.695], [0.026, 1.388, 26.533], [1.936, 2.792, 26.495], [1.988, 4.27, 24.668], [0.073, 11.28, 28.411], [0.019, 1.392, 30.419], [1.993, 2.872, 30.476], [1.989, 4.269, 28.456], [0.072, 5.65, 24.698], [0.019, 7.117, 26.535], [1.995, 8.46, 26.551], [1.987, 9.886, 24.665], [0.003, 5.717, 28.414], [0.021, 7.111, 30.423], [1.988, 8.578, 30.405], [1.984, 9.881, 28.446], [3.994, 11.16, 24.645], [3.979, 1.401, 26.536], [6.065, 2.723, 26.552], [6.0, 4.277, 24.662], [3.92, 11.224, 28.467], [3.972, 1.393, 30.422], [5.992, 2.803, 30.404], [6.001, 4.272, 28.449], [3.921, 5.642, 24.705], [3.974, 7.118, 26.536], [5.992, 8.397, 26.498], [6.004, 9.887, 24.672], [3.991, 5.706, 28.407], [3.975, 7.113, 30.422], [6.002, 8.514, 30.474], [6.003, 9.892, 28.452]]}, "superlattice_after_relaxing": {"cell_A": [[7.99, 0.0, 0.0], [0.0, 11.3, 0.0], [0.0, 0.0, 31.364]], "symbols": ["Ge", "Ge", "Ge", "Ge", "Ge", "Ge", "Ge", "Ge", "Ge", "Ge", "Ge", "Ge", "Ge", "Ge", "Ge", "Ge", "Ge", "Ge", "Ge", "Ge", "Ge", "Ge", "Ge", "Ge", "Ge", "Ge", "Ge", "Ge", "Ge", "Ge", "Ge", "Ge", "Ge", "Ge", "Ge", "Ge", "Ge", "Ge", "Ge", "Ge", "Ge", "Ge", "Ge", "Ge", "Ge", "Ge", "Ge", "Ge", "Ge", "Ge", "Ge", "Ge", "Ge", "Ge", "Ge", "Ge", "Ge", "Ge", "Ge", "Ge", "Ge", "Ge", "Ge", "Ge", "Zn", "S", "Zn", "S", "Zn", "Se", "Zn", "Se", "Zn", "S", "Zn", "S", "Zn", "Se", "Zn", "S", "Zn", "Se", "Zn", "Se", "Zn", "Se", "Zn", "Se", "Zn", "S", "Zn", "S", "Zn", "Se", "Zn", "Se", "Zn", "S", "Zn", "S", "Zn", "Se", "Zn", "Se", "Zn", "S", "Zn", "S", "Zn", "Se", "Zn", "S", "Zn", "Se", "Zn", "Se", "Zn", "Se", "Zn", "Se", "Zn", "S", "Zn", "S", "Zn", "Se", "Zn", "Se"], "positions_A": [[7.986, 0.041, 1.131], [7.984, 1.604, 3.019], [1.993, 3.012, 3.044], [1.994, 4.295, 0.971], [7.987, 0.162, 5.005], [7.989, 1.573, 7.005], [1.995, 2.987, 7.038], [1.993, 4.402, 5.047], [7.99, 0.16, 9.001], [7.989, 1.576, 10.99], [1.999, 2.984, 11.031], [1.996, 4.402, 9.034], [7.995, 0.182, 12.99], [7.997, 1.442, 15.076], [2.001, 2.866, 14.945], [2.002, 4.411, 13.031], [7.986, 5.689, 1.125], [7.983, 7.244, 3.02], [1.991, 8.651, 3.025], [1.995, 9.952, 0.961], [7.987, 5.813, 5.012], [7.989, 7.23, 7.006], [1.995, 8.642, 7.029], [1.993, 10.048, 5.028], [7.99, 5.813, 8.997], [7.99, 7.216, 10.996], [1.998, 8.626, 11.03], [1.997, 10.047, 9.031], [7.994, 5.825, 12.999], [8.006, 7.119, 15.065], [2.0, 8.539, 14.929], [2.003, 10.075, 13.013], [3.989, 0.045, 1.146], [3.992, 1.605, 3.029], [5.988, 3.017, 3.041], [5.985, 4.293, 0.965], [3.991, 0.161, 5.008], [3.991, 1.573, 7.004], [5.99, 2.984, 7.03], [5.989, 4.403, 5.044], [3.994, 0.158, 8.995], [3.999, 1.578, 10.976], [5.994, 2.991, 11.014], [5.993, 4.403, 9.019], [3.996, 0.188, 12.972], [3.996, 1.435, 15.06], [5.996, 2.839, 14.898], [5.994, 4.409, 13.014], [3.988, 5.695, 1.116], [3.992, 7.246, 3.016], [5.989, 8.658, 3.044], [5.985, 9.949, 0.978], [3.991, 5.813, 5.01], [3.992, 7.23, 7.006], [5.991, 8.639, 7.039], [5.989, 10.05, 5.045], [3.994, 5.813, 8.999], [3.998, 7.217, 10.998], [5.994, 8.632, 11.036], [5.993, 10.048, 9.037], [3.998, 5.83, 13.005], [3.987, 7.117, 15.078], [5.998, 8.516, 14.939], [5.993, 10.068, 13.028], [0.009, 11.179, 16.907], [0.033, 1.23, 18.862], [1.941, 2.62, 18.779], [1.991, 4.137, 16.958], [0.077, 11.122, 20.724], [0.021, 1.243, 22.718], [1.997, 2.716, 22.737], [1.994, 4.119, 20.723], [0.083, 5.609, 16.923], [0.025, 6.967, 18.861], [2.0, 8.296, 18.853], [1.995, 9.764, 16.966], [0.009, 5.563, 20.722], [0.024, 6.961, 22.721], [1.993, 8.42, 22.683], [1.989, 9.732, 20.733], [4.003, 11.12, 16.844], [3.983, 1.241, 18.85], [6.072, 2.543, 18.851], [6.005, 4.163, 16.985], [3.923, 11.072, 20.775], [3.976, 1.242, 22.724], [5.994, 2.651, 22.679], [6.006, 4.122, 20.724], [3.917, 5.598, 16.936], [3.978, 6.969, 18.866], [5.997, 8.231, 18.781], [6.008, 9.756, 16.952], [3.996, 5.552, 20.718], [3.979, 6.961, 22.722], [6.005, 8.359, 22.736], [6.007, 9.742, 20.72], [0.007, 11.059, 24.674], [0.024, 1.229, 26.516], [1.933, 2.63, 26.436], [1.988, 4.114, 24.618], [0.067, 11.1, 28.385], [0.002, 1.311, 30.355], [1.989, 2.812, 30.461], [1.982, 4.115, 28.372], [0.072, 5.493, 24.678], [0.017, 6.961, 26.514], [1.992, 8.301, 26.493], [1.992, 9.737, 24.624], [-0.005, 5.543, 28.382], [0.005, 7.001, 30.377], [1.989, 8.519, 30.405], [1.98, 9.719, 28.373], [4.0, 11.011, 24.64], [3.978, 1.246, 26.536], [6.066, 2.565, 26.506], [6.001, 4.122, 24.625], [3.921, 11.039, 28.454], [3.98, 1.305, 30.376], [5.986, 2.796, 30.465], [5.998, 4.115, 28.393], [3.922, 5.482, 24.683], [3.972, 6.963, 26.509], [5.991, 8.237, 26.436], [6.007, 9.735, 24.623], [3.988, 5.523, 28.359], [3.98, 6.996, 30.357], [5.99, 8.462, 30.472], [6.002, 9.728, 28.375]]}, "run_times": ["r²SCAN+rVV10 relaxation of a strained layer in VASP, 2 runs (4 to 32 atoms): 65 to 6,039 s each on 16 vCPUs (AMD EPYC, Intel Xeon).", "r²SCAN and HSE06 levels of a strained layer in VASP, 2 runs (4 to 32 atoms): 246 to 4,208 s each on 16 vCPUs (AMD EPYC, Intel Xeon).", "r²SCAN levels of a strained layer, without and with spin–orbit coupling, in VASP, 2 runs (4 to 32 atoms): 62 to 1,065 s each on 16 vCPUs (AMD EPYC, Intel Xeon).", "r²SCAN relaxation of the superlattice in VASP (128 atoms): 4,162 s on 60 vCPUs (AMD EPYC)."]}